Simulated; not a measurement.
{"formula": "Ag5Au2Ga2", "space_group": "C2/m", "property": "orbital make-up of the electronic states", "method": {"name": "r²SCAN, with Löwdin's projections of the states", "program": "our DFT code", "known_error": "In our tests on 61 crystals, our DFT code and VASP agreed within 0.05 eV on a centre and 1 point on a share nine times in ten, but another choice of orbitals often changes a share by 10 to 60% of itself, and typically moves a centre by 0.1 eV, or by 0.3 for an early metal's d and 0.7 for a metal's p."}, "notes": ["Our DFT code projects the states on free atoms' orbitals, made orthogonal by Löwdin's method, and our own script averages over energy, so counts and shares are approximate.", "A shell's centre is the mean energy of the middle 80% of its filled states, over all its element's atoms, and its marks are the means around their 10% and 90% points. Its count includes its share of the bonds, so a formally empty shell has one too.", "Energies are from the Fermi level, and states are counted down to −12 eV, or −17 for Ga 4s and Ga 4p. A shell may have gaps between its marks, so its centre is a mean and needn't be a level. Weight in a distant band can pull a mark far out, and the centre too.", "Densities of states are of both spins, and are converged to about 5%, except beside narrow peaks and in dips. Those at the Fermi level are averaged over about 0.1 eV, so beside a steep edge they take in its tail.", "The rest of the states lies in shells that aren't named, such as most elements' outer s, or in no orbital, as between the atoms. Most metals' empty p shells aren't projected on, so their neighbours' counts and shares take in part of that weight.", "These states are calculated without spin–orbit coupling, which would split Au 5d."], "structure": {"cell": {"a": 8.509, "b": 4.062, "c": 9.367, "beta": 97.76}, "sites": [["Ag", "2a", 0, 0, 0], ["Ag", "4i", 0.1693, 0, 0.5761], ["Ag", "4i", 0.2915, 0, 0.8953], ["Au", "4i", 0.4201, 0, 0.2278], ["Ga", "4i", 0.119, 0, 0.2943]], "relaxed_in": "r²SCAN", "starting_structure": "a calculated one from the Alexandria database"}, "values": {"filled_shells": {"Ag 4d": {"electrons_per_atom": 9.8, "centre_eV": -4.86, "lower_mark_eV": -6.2, "upper_mark_eV": -3.5}, "Au 5d": {"electrons_per_atom": 9.7, "centre_eV": -4.71, "lower_mark_eV": -6.2, "upper_mark_eV": -3.3}, "Ga 4s": {"electrons_per_atom": 1.4, "centre_eV": -6.66, "lower_mark_eV": -9.0, "upper_mark_eV": -1.4}, "Ga 4p": {"electrons_per_atom": 2.6, "centre_eV": -3.37, "lower_mark_eV": -6.6, "upper_mark_eV": -0.4}}, "states_at_the_fermi_level_per_eV_per_atom": 0.29, "mean_states_per_eV_per_atom_in_ranges_from_the_fermi_level": {"−1.5 to 0 eV": 0.32, "−0.3 to 0 eV": 0.31, "0 to 0.3 eV": 0.27, "0 to 1.5 eV": 0.26}, "shares_at_the_fermi_level_percent": {"Ga 4p": 44, "Ag 4d": 11, "Ga 4s": 7, "Au 5d": 7, "the rest": 31}, "states_at_the_fermi_level_per_eV_per_atom_of_its_element": {"Ag 4d": 0.055, "Au 5d": 0.089, "Ga 4s": 0.095, "Ga 4p": 0.57}}, "ground_state": {"method": "r²SCAN", "program": "our DFT code", "energy_above_hull_meV_per_atom": 76, "magnetic_order": "none"}, "notes_on_the_results": {"notes": ["Within 1.5 eV of the Fermi level the density of states, per eV and atom and averaged over about 0.1 eV, is highest (0.35) at −0.65 eV. Within 1.5 eV of the Fermi level it is lowest (0.24) at +0.55 eV."]}, "run_times": {"this_property": ["Our DFT code, r²SCAN single point with density of states (9 atoms, 400 k-points, 2,268-point k-mesh for the density of states): 41 s on 16 vCPUs (AMD EPYC)."]}}